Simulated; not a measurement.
{"formula": "B2CS", "space_group": "I-42d", "property": "doping limits", "method": {"name": "r²SCAN supercells of the charged native defects, at one k-point, corrected for their size, and set against HSE06's band edges", "program": "VASP 6.6.1, with our DFT code for the band edges and the permittivity, and pydefect 0.10.1 for the correction", "known_error": "Where two crystals' limits differed by 0.75 eV or more, the one with the lower value had reached the higher measured carrier density in 26 of 26 p-type pairs, mostly against three oxides, and 36 of 47 n-type ones, and in wide gaps the limits can be too hopeful by 0.7 eV or more."}, "notes": ["The limits are from vacancies of B, C and S; interstitial B, C and S; the antisites S on C, S on B, C on B, B on S, C on S and B on C. Net charges are in brackets, with any spin. With its electrons paired, each is taken at its usual charges, or, if it has none, at growing charges of both signs, up to one that is too great for it, and beyond 4 only as far as its ions' full charges lead. Unpaired electrons are tried where one of those states has a level for them. A listed state needn't be the defect's stable one anywhere in the gap, and at a high charge may include carriers that the host traps beside it. The supercell has 96 atoms, and its images lie 9.7 Å apart. There, at one mean-value k-point, away from Γ, VASP relaxed 76 defect structures with PBEsol, and then, with r²SCAN, each defect's best at each charge that it held. A relaxation stops, often at its first step in the second functional, once it is predicted to gain under 4 meV more in the first or 8 meV in the second, and that gain is counted. One that runs out of steps may have up to 50 meV left. The size correction (after Kumagai and Oba) uses a static permittivity of 8.2 to 9.3 by axis.", "A limit is the Fermi level at which the first of these native defects costs nothing, and says nothing of whether a dopant dissolves or is shallow.", "The remaining notes are on the crystal's structure and ground state.", "The gap in r²SCAN is typically 20 to 30% too narrow, by our tests."], "caution": "Some of these results are doubtful; see the notes after them.", "structure": {"cell": {"a": 4.149, "c": 8.201}, "sites": [["B", "8d", 0.1853, 0.25, 0.125], ["C", "4a", 0, 0, 0], ["S", "4b", 0, 0, 0.5]], "relaxed_in": "r²SCAN", "starting_structure": "a calculated one from the Alexandria database"}, "values": {"host_band_gap_eV": 2.22, "p_type_limit_above_valence_band_eV": -0.32, "n_type_limit_below_conduction_band_eV": 0.26, "growth_for_these_limits": "the only one that competing phases leave"}, "ground_state": {"method": "r²SCAN", "program": "our DFT code", "energy_above_hull_meV_per_atom": 75, "magnetic_order": "none"}, "notes_on_the_results": {"notes": ["Aligned by the mean electrostatic potential, HSE06's valence-band top lies 0.47 eV below r²SCAN's, and its conduction-band bottom 0.12 eV above r²SCAN's, whose gap is 1.63 eV with the supercell's settings. The chemical potentials are bounded by the crystal's competing phases, calculated in our DFT code with r²SCAN at 0 K. Any lower form of its own formula is ignored. These energies put the crystal 75 meV per atom above its competing phases of other formulas, so it is taken as level with them, which narrows the chemical potentials' range or fixes them. No growth is in equilibrium with so unstable a crystal. Its own atoms' chemical potentials are on average 0.07 eV higher than those that are used, and one element's may be many times that, which could shift a limit either way.", "p-type limit: −0.32 eV, counted from the valence-band top into the gap, and so inside the band. Only with the Fermi level there would S on C (2+) cost nothing. This is with chemical potentials, counted from the elements at 0 K, of −0.25 eV for B, 0.00 eV for C and −0.71 eV for S, in equilibrium with elemental C, solid BS from our own calculations and solid B₆S from our own calculations. The limit depends on how stable solid BS and solid B₆S really are, for which only a predicted structure was used.", "In that growth, with the Fermi level at the valence-band top, the formation energies, in the order in which the donors would pin it, are 0.64 eV for S on C (2+), 1.49 eV for the S vacancy (2+), 4.31 eV for the C vacancy (3+, spin 1/2), 5.90 eV for the C vacancy (4+), 3.00 eV for the C vacancy (2+), 5.27 eV for interstitial B (3+), 1.82 eV for C on B (+), 1.85 eV for the S vacancy (+, spin 1/2), 5.96 eV for S on B (3+), 4.11 eV for interstitial C (2+), 4.58 eV for B on S (2+, spin 1/2), 6.93 eV for B on S (3+), 5.39 eV for interstitial B (2+, spin 1/2), 5.39 eV for S on B (2+, spin 1/2), 3.22 eV for B on S (+), 4.12 eV for interstitial C (+, spin 1/2), 4.13 eV for the C vacancy (+, spin 1/2) and 5.44 eV for S on B (+). Where a defect costs more at a greater charge, by these energies it never takes that charge with the Fermi level in the gap. S on C (2+) has 4 B at 1.92 Å, where C had 4 B at 1.65 Å.", "n-type limit: 0.26 eV, counted from the conduction-band bottom into the gap. With the Fermi level there, C on S (2−) costs nothing. By HSE06's edges that is too near the edge to tell whether n-type doping is hindered. This is in the same growth. The limit depends on how stable solid BS and solid B₆S really are, for which only a predicted structure was used.", "In that growth, with the Fermi level at the conduction-band bottom, the formation energies, in the order in which the acceptors would pin it, are −0.52 eV for C on S (2−), 2.06 eV for B on S (3−), 2.49 eV for the B vacancy (3−), 0.83 eV for B on C (−), 1.69 eV for B on S (2−, spin 1/2), 1.72 eV for the B vacancy (2−, spin 1/2), 1.35 eV for C on S (−, spin 1/2), 1.68 eV for the B vacancy (−, spin 1), 2.08 eV for B on S (−), 4.68 eV for the C vacancy (2−), 6.28 eV for interstitial C (2−), 4.68 eV for the C vacancy (−, spin 1/2), 5.58 eV for interstitial C (−, spin 1/2) and 11.45 eV for interstitial S (2−). Where a defect costs more at a greater charge, by these energies it never takes that charge with the Fermi level in the gap. C on S (2−) has 4 B at 1.69 Å, where S had 4 B at 1.96 Å.", "Interstitial C (4+), interstitial C (3+), B on S (5+) and B on S (4+) are left out, since each doesn't hold that charge here, and takes electrons from the valence band or from distant atoms. The S vacancy (2−), the S vacancy (−), the C vacancy (4−), the C vacancy (3−), interstitial S (−), interstitial C (4−) and interstitial C (3−) are left out, since each doesn't hold that charge here, and gives electrons to the conduction band or to distant atoms. Whether a defect holds a charge was tested only in PBEsol or r²SCAN, so a state that is left out might be held with the Fermi level between r²SCAN's band edge and HSE06's. The p-type limit lies beyond r²SCAN's own band edge, so such a state could pin the Fermi level sooner. A hole or an electron in a wide orbital that is made of a band's own states is taken to move with that band's edge from r²SCAN to HSE06. The formation energies above include that change, which is 0.94 eV for the C vacancy (4+), 0.47 eV for the C vacancy (3+, spin 1/2), 1.88 eV for B on S (3+), 0.47 eV for B on S (2+, spin 1/2), 0.24 eV for the B vacancy (3−), 0.24 eV for interstitial C (2−) and 0.47 eV for C on S (−, spin 1/2)."]}, "run_times": {"this_property": ["Our DFT code, r²SCAN single point (8 atoms, 128 k-points): 4 s on 4 vCPUs (Intel Xeon).", "Our DFT code, HSE06 single point with band energies (8 atoms, 147 k-points, bands at 1 k-point): 2.6 min on 16 vCPUs (Intel Xeon).", "Our DFT code, r²SCAN single point with band energies (8 atoms, 245 k-points, bands at 4 k-points): 5 s on 4 vCPUs (Intel Xeon).", "Our DFT code, r²SCAN DFPT Γ-point phonons, permittivity and Born charges with their ground state (8 atoms, 200 k-points, 11×11×11 k-mesh for the density and further k-points of its own for the field's response): 18 s on 16 vCPUs (AMD EPYC).", "pydefect, finite-size charge corrections, 109 runs: 2 to 5 s each on 4 vCPUs, summing to 4.3 min.", "Its runs, timed or not, include those on the perfect crystal, and any on an element, but not those behind its hull of competing phases."]}}